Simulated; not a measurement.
{"formula": "Li2O", "space_group": "Fm-3m", "property": "band gap under pressure", "method": {"name": "r²SCAN, from cells of slightly less and more volume with the shape and atoms relaxed, at 0 K", "program": "dft", "known_error": "In our tests of r²SCAN on nine mostly stiff crystals without moments, the gap's dE/d ln V was on average 1.0 eV from the measured one and its dE/dP 7 meV per GPa, though a soft crystal's error per GPa can be many times that."}, "notes": ["The remaining notes are on the crystal's structure and ground state.", "The gap in r²SCAN is typically 20 to 30% too narrow, by our tests."], "structure": {"cell": {"a": 4.573}, "sites": [["Li", "8c", 0.25, 0.25, 0.25], ["O", "4a", 0, 0, 0]], "relaxed_in": "r²SCAN", "starting_structure": "a calculated one from the Open Quantum Materials Database"}, "values": {"gap_slope_with_pressure_meV_per_GPa": 24.6, "gap_slope_with_log_volume_eV": -2.14, "least_direct_gap_slope_with_log_volume_eV": -7.94, "hydrostatic_bulk_modulus_GPa": 87.2}, "measured": ["The measured bulk modulus is 82 GPa, at 300 K, from the elastic constants (quoted by Gupta et al., arXiv:1112.6100, 2011).", "Crystals usually soften as they warm, so a modulus that is measured at room temperature tends to lie below the true one at 0 K.", "Measured: bulk modulus 89 GPa (room temperature or extrapolated to static limit).", "Measured: bulk modulus 82 GPa (300 K, from elastic constants by inelastic neutron scattering).", "Measured: bulk modulus 90 GPa (anti-fluorite)."], "ground_state": {"method": "r²SCAN", "program": "dft", "energy_above_hull_meV_per_atom": 0, "band_gap_eV": 5.77, "magnetic_order": "none"}, "notes_on_the_results": {"notes": ["With 2% less and more volume (steps of 0.02 in ln V), and the shape and atoms relaxed, the pressure changes by +1.81 and −1.68 GPa, which is a bulk modulus of 87.2 GPa.", "The r²SCAN gap changes by +43 meV when squeezed and by −43 meV when stretched, so dE/d ln V is −2.14 eV and dE/dP is 24.6 meV per GPa.", "The least direct gap changes by +160 meV when squeezed and by −157 meV when stretched, so its dE/d ln V is −7.94 eV and its dE/dP is 91.1 meV per GPa.", "The remaining notes are on the crystal's structure and ground state.", "The crystal's relaxation began in space group Pnnm with 6 atoms in the primitive cell, and ended within 0.03 Å of the higher symmetry of space group Fm-3m."]}, "run_times": {"this_property": ["r²SCAN relaxation in a fixed cell, 3 runs (3 atoms, 12×12×12 k-mesh, 1 step): 6 s each on 4 vCPUs (Intel Xeon), summing to 18 s.", "r²SCAN single point with band energies, 3 runs (3 atoms, 7×7×7 k-mesh, bands at 47 k-points): 4 to 5 s each on 4 vCPUs (Intel Xeon), summing to 13 s.", "Together these used 2.1 vCPU-minutes."]}}